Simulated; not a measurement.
{"material": "PdSe₂ on MoTeS", "family": "stacked monolayers of transition-metal dichalcogenides", "design": {"first": "MoTeS", "second": "PdSe2"}, "what": "The band offsets of one monolayer on another. The barrier for an electron is the second sheet's conduction edge less the first's, and for a hole the first's valence edge less the second's. Where a sheet's two faces are of different elements, the one named last faces the other sheet. A polar sheet's free structure may be given either way up. No sheet's stability was tested. Structures are Cartesian, in Å.", "method": "Each free sheet is relaxed in r²SCAN+rVV10 within its structure type, after a rough relaxation in PBEsol. Its band edges against the vacuum are HSE06's, with r²SCAN's shift by spin–orbit coupling. A slightly strained common cell, relaxed in r²SCAN+rVV10, adds the dipole that joining makes. It stands for a twisted or incommensurate stack, on which the spacing and binding depend. The sheets' mixing of states and screening of each other are left out, as are excitons, and an alloy is one ordered cell. All is in VASP, without spin polarisation.", "check_against_measurements": {"summary": "Five measured barriers for electrons, all between dichalcogenides of Mo, W or Pt, were missed by 0.07 eV on average, and the difference between two that share a sheet by 0.13 eV, against 0.29 for predicting no change. Three are differences of excitons' energies that neglect their binding, so are probably too small (Baranowski 2017, Catanzaro 2023, Zhao 2024), one is converted from a valence offset (Li 2021, with Goryca 2019's gaps), and the only one from tunnelling spectra was missed by 0.26 eV (Zhang 2025). No polar sheet, no sheet of Zr, Hf or Pd, and no gap or binding energy was checked.", "properties": {"barrier for electrons": {"bar": "missed, with only five measured junctions and four independent changes, where it asks for six of each (their error in a change was 0.13 eV, against 0.29 for predicting none)", "least_change_taken_as_resolved": "0.3 eV"}}, "failed": {"barrier for holes": "an error in a change of 1.12 eV, against a bar of 0.35 and 1.07 for predicting no change, mostly through three doubtful measurements among nine"}}, "caution": "Some of these results are doubtful; see the notes after them.", "first": {"name": "MoTeS", "formula": "MoTeS", "structure_type": "trigonal prisms, like MoS₂", "edges_against_the_facing_vacuum_eV": {"r2SCAN": {"valence": -6.036, "conduction": -4.918}, "HSE06": {"valence": -6.316, "conduction": -4.807}, "HSE06_with_spin_orbit_shift": {"valence": -6.302, "conduction": -4.812}}, "edges_in_this_cell's_zone": ["0.06 Å⁻¹ from Γ", "K"], "gap_eV": 1.49, "least_direct_gap_eV": 1.747, "vacuum_rise_from_far_to_facing_side_eV": 1.564, "before_relaxing": {"symbols": ["S", "Mo", "Te"], "cell": [[3.1571, 0.0, 0.0], [-1.57855, 2.734129, 0.0], [0.0, 0.0, 17.622371]], "positions": [[-0.0, 1.822753, 7.0], [0.0, 0.0, 8.576602], [-0.0, 1.822753, 10.622371]]}, "relaxed": {"symbols": ["S", "Mo", "Te"], "cell": [[3.353592, 0.0, 0.0], [-1.676796, 2.904296, 0.0], [0.0, 0.0, 17.358721]], "positions": [[-0.0, 1.936197, 7.0], [-0.0, 0.0, 8.468787], [-0.0, 1.936197, 10.358721]]}}, "second": {"name": "PdSe2", "formula": "PdSe2", "structure_type": "pentagons, like PdSe₂", "edges_against_the_facing_vacuum_eV": {"r2SCAN": {"valence": -5.602, "conduction": -3.962}, "HSE06": {"valence": -6.01, "conduction": -3.734}, "HSE06_with_spin_orbit_shift": {"valence": -6.001, "conduction": -3.749}}, "edges_in_this_cell's_zone": ["0.42 Å⁻¹ from Γ", "0.58 Å⁻¹ from Γ"], "gap_eV": 2.252, "least_direct_gap_eV": 2.351, "vacuum_rise_from_far_to_facing_side_eV": 0.0, "before_relaxing": {"symbols": ["Pd", "Pd", "Se", "Se", "Se", "Se"], "cell": [[5.7498, 0.0, 0.0], [0.0, 5.8793, 0.0], [0.0, 0.0, 15.3986]], "positions": [[0.0, 0.0, 7.6993], [2.8749, 2.93965, 7.6993], [2.242422, -0.67612, 7.0], [-2.242422, 0.67612, 8.3986], [0.632478, 2.26353, 7.0], [-0.632478, -2.26353, 8.3986]]}, "relaxed": {"symbols": ["Pd", "Pd", "Se", "Se", "Se", "Se"], "cell": [[5.646176, 0.0, 0.0], [0.0, 5.847984, 0.0], [0.0, 0.0, 15.520992]], "positions": [[0.0, 0.0, 7.760496], [2.823088, 2.923992, 7.760496], [2.21653, 5.15414, 7.0], [3.429645, 0.693845, 8.520992], [0.606557, 2.230148, 7.0], [5.039618, 3.617837, 8.520992]]}}, "alignment": "type II, with electrons in MoTeS and holes in PdSe₂, 1.29 eV apart", "barriers_from_first_into_second_eV": {"electron": 0.963, "hole": -0.2}, "stack": {"principal_strains": [[0.0265, -0.0167], [0.0175, -0.0246]], "spacing_A": 3.212, "rigid_binding_meV_per_A2": 16.29, "rise_of_second_sheet_by_the_dipole_eV": -0.101, "before_relaxing": {"symbols": ["S", "Mo", "Te", "S", "Mo", "Te", "S", "Mo", "Te", "S", "Mo", "Te", "S", "Mo", "Te", "S", "Mo", "Te", "S", "Mo", "Te", "S", "Mo", "Te", "S", "Mo", "Te", "S", "Mo", "Te", "S", "Mo", "Te", "S", "Mo", "Te", "S", "Mo", "Te", "S", "Mo", "Te", "S", "Mo", "Te", "S", "Mo", "Te", "S", "Mo", "Te", "S", "Mo", "Te", "S", "Mo", "Te", "S", "Mo", "Te", "Pd", "Pd", "Se", "Se", "Se", "Se", "Pd", "Pd", "Se", "Se", "Se", "Se", "Pd", "Pd", "Se", "Se", "Se", "Se", "Pd", "Pd", "Se", "Se", "Se", "Se", "Pd", "Pd", "Se", "Se", "Se", "Se", "Pd", "Pd", "Se", "Se", "Se", "Se"], "cell": [[12.408096, 0.0, 0.0], [-4.648267, 15.847154, 0.0], [0.0, 0.0, 22.218713]], "positions": [[7.160585, 0.264119, 10.358721], [9.073658, 0.792358, 8.889934], [7.160585, 0.264119, 7.0], [6.230932, 3.43355, 10.358721], [8.144005, 3.961789, 8.889934], [6.230932, 3.43355, 7.0], [3.826148, 1.056477, 10.358721], [5.739221, 1.584715, 8.889934], [3.826148, 1.056477, 7.0], [5.301278, 6.602981, 10.358721], [7.214352, 7.131219, 8.889934], [5.301278, 6.602981, 7.0], [2.896494, 4.225908, 10.358721], [4.809568, 4.754146, 8.889934], [2.896494, 4.225908, 7.0], [0.491711, 1.848835, 10.358721], [2.404784, 2.377073, 8.889934], [0.491711, 1.848835, 7.0], [5.846755, 15.318916, 10.358721], [0.0, 0.0, 8.889934], [5.846755, 15.318916, 7.0], [4.371625, 9.772412, 10.358721], [6.284698, 10.30065, 8.889934], [4.371625, 9.772412, 7.0], [1.966841, 7.395339, 10.358721], [3.879914, 7.923577, 8.889934], [1.966841, 7.395339, 7.0], [-0.437943, 5.018266, 10.358721], [1.475131, 5.546504, 8.889934], [-0.437943, 5.018266, 7.0], [9.565369, 2.641192, 10.358721], [-0.929653, 3.169431, 8.889934], [9.565369, 2.641192, 7.0], [3.441972, 12.941843, 10.358721], [5.355045, 13.470081, 8.889934], [3.441972, 12.941843, 7.0], [1.037188, 10.56477, 10.358721], [2.950261, 11.093008, 8.889934], [1.037188, 10.56477, 7.0], [-1.367596, 8.187696, 10.358721], [0.545477, 8.715935, 8.889934], [-1.367596, 8.187696, 7.0], [8.635716, 5.810623, 10.358721], [-1.859307, 6.338862, 8.889934], [8.635716, 5.810623, 7.0], [0.107534, 13.7342, 10.358721], [2.020608, 14.262439, 8.889934], [0.107534, 13.7342, 7.0], [-2.29725, 11.357127, 10.358721], [-0.384176, 11.885366, 8.889934], [-2.29725, 11.357127, 7.0], [7.706062, 8.980054, 10.358721], [-2.78896, 9.508293, 8.889934], [7.706062, 8.980054, 7.0], [-3.226903, 14.526558, 10.358721], [-1.31383, 15.054797, 8.889934], [-3.226903, 14.526558, 7.0], [6.776409, 12.149485, 10.358721], [-3.718613, 12.677723, 8.889934], [6.776409, 12.149485, 7.0], [-2.014133, 8.093577, 14.458217], [1.734543, 9.414173, 14.458217], [2.193403, 11.712366, 15.218713], [1.275682, 7.115982, 13.697721], [-0.50017, 9.824294, 15.218713], [3.969256, 9.004054, 13.697721], [0.572476, 13.375962, 14.458217], [4.321153, 14.696558, 14.458217], [9.42828, 1.147597, 15.218713], [3.862292, 12.398366, 13.697721], [2.086439, 15.106679, 15.218713], [6.555865, 14.286439, 13.697721], [0.31, 0.17, 14.458217], [4.058676, 1.490596, 14.458217], [4.517537, 3.788789, 15.218713], [-1.048451, 15.039559, 13.697721], [1.823963, 1.900717, 15.218713], [6.293389, 1.080477, 13.697721], [2.89661, 5.452385, 14.458217], [6.645286, 6.772981, 14.458217], [7.104146, 9.071174, 15.218713], [6.186425, 4.474789, 13.697721], [4.410573, 7.183102, 15.218713], [8.879999, 6.362861, 13.697721], [5.483219, 10.73477, 14.458217], [-3.1762, 12.055366, 14.458217], [-2.71734, 14.353559, 15.218713], [8.773035, 9.757174, 13.697721], [6.997182, 12.465487, 15.218713], [-0.941487, 11.645246, 13.697721], [7.807353, 2.811192, 14.458217], [-0.852067, 4.131789, 14.458217], [-0.393206, 6.429982, 15.218713], [11.097168, 1.833597, 13.697721], [9.321316, 4.541909, 15.218713], [1.382646, 3.721669, 13.697721]]}, "relaxed": {"symbols": ["S", "Mo", "Te", "S", "Mo", "Te", "S", "Mo", "Te", "S", "Mo", "Te", "S", "Mo", "Te", "S", "Mo", "Te", "S", "Mo", "Te", "S", "Mo", "Te", "S", "Mo", "Te", "S", "Mo", "Te", "S", "Mo", "Te", "S", "Mo", "Te", "S", "Mo", "Te", "S", "Mo", "Te", "S", "Mo", "Te", "S", "Mo", "Te", "S", "Mo", "Te", "S", "Mo", "Te", "S", "Mo", "Te", "S", "Mo", "Te", "Pd", "Pd", "Se", "Se", "Se", "Se", "Pd", "Pd", "Se", "Se", "Se", "Se", "Pd", "Pd", "Se", "Se", "Se", "Se", "Pd", "Pd", "Se", "Se", "Se", "Se", "Pd", "Pd", "Se", "Se", "Se", "Se", "Pd", "Pd", "Se", "Se", "Se", "Se"], "cell": [[12.408096, 0.0, 0.0], [-4.648267, 15.847154, 0.0], [0.0, 0.0, 22.130625]], "positions": [[7.173905, 0.262163, 10.339861], [9.06631, 0.788316, 8.886654], [7.164132, 0.267784, 7.0], [6.2393, 3.425372, 10.340986], [8.135184, 3.949271, 8.878787], [6.230492, 3.434779, 7.003591], [3.833439, 1.060792, 10.36228], [5.731488, 1.571482, 8.886277], [3.825809, 1.058112, 7.011232], [5.308942, 6.607497, 10.366393], [7.200442, 7.122174, 8.881684], [5.302368, 6.604541, 7.004126], [2.909582, 4.233597, 10.359076], [4.803736, 4.749125, 8.89234], [2.899073, 4.228426, 7.012255], [0.49772, 1.849556, 10.364383], [2.398338, 2.371831, 8.899566], [0.495515, 1.853083, 7.015701], [5.849115, 15.329718, 10.35636], [-0.006083, -0.007155, 8.897504], [5.853086, 15.322432, 7.008868], [4.378193, 9.788073, 10.342389], [6.278406, 10.297502, 8.887697], [4.374939, 9.777101, 7.005058], [1.986255, 7.404461, 10.345188], [3.878865, 7.918343, 8.889013], [1.969259, 7.398231, 7.011866], [-0.432822, 5.022789, 10.370647], [1.469591, 5.539204, 8.898393], [-0.433595, 5.020954, 7.015043], [9.561532, 2.65052, 10.357579], [-0.938629, 3.163206, 8.900799], [9.573854, 2.643883, 7.004331], [3.445738, 12.955133, 10.330502], [5.350436, 13.464445, 8.890793], [3.44669, 12.9455, 7.001887], [1.045638, 10.569611, 10.36702], [2.93915, 11.088871, 8.886274], [1.037488, 10.566493, 7.009843], [-1.363759, 8.190411, 10.370751], [0.538408, 8.711588, 8.899067], [-1.363107, 8.190999, 7.013344], [8.632899, 5.808543, 10.324599], [10.54247, 6.332688, 8.895704], [8.641617, 5.813975, 7.001286], [0.116218, 13.737436, 10.358534], [2.011958, 14.257071, 8.880835], [0.105828, 13.735863, 7.009301], [-2.298488, 11.359314, 10.351977], [-0.390858, 11.87632, 8.896847], [-2.294836, 11.359869, 7.013215], [7.702332, 8.974325, 10.347029], [-2.799603, 9.496798, 8.895556], [7.710709, 8.983781, 7.004425], [-3.223057, 14.528756, 10.366735], [-1.324107, 15.047346, 8.898169], [-3.223478, 14.5301, 7.01237], [6.780413, 12.15033, 10.365697], [-3.730102, 12.672215, 8.895948], [6.781475, 12.154212, 7.00744], [-2.006529, 8.09859, 14.333364], [1.732346, 9.414324, 14.318471], [2.183529, 11.697136, 15.11453], [1.257707, 7.121417, 13.568539], [-0.517658, 9.841942, 15.120516], [3.996894, 8.969615, 13.554561], [0.579405, 13.378197, 14.322579], [4.32047, 14.700246, 14.319641], [9.424, 1.138746, 15.092833], [3.863789, 12.400166, 13.591145], [2.066006, 15.122822, 15.116876], [6.582368, 14.258773, 13.542765], [0.311464, 0.166723, 14.320065], [4.051043, 1.498217, 14.32737], [4.507441, 3.781517, 15.107752], [-1.049885, 15.051102, 13.569026], [1.794396, 1.916188, 15.115169], [6.307018, 1.071754, 13.565646], [2.896901, 5.452968, 14.320902], [6.644302, 6.780939, 14.332086], [7.102082, 9.063768, 15.099286], [6.184294, 4.498804, 13.582815], [4.384707, 7.193968, 15.130295], [8.910194, 6.349339, 13.586017], [5.487703, 10.731905, 14.327319], [-3.173542, 12.061649, 14.328033], [-2.72192, 14.343746, 15.102378], [8.784184, 9.778124, 13.578393], [6.976034, 12.479729, 15.120862], [-0.910641, 11.627169, 13.554753], [7.807752, 2.817266, 14.322686], [-0.856075, 4.13254, 14.320942], [-0.401551, 6.415477, 15.119275], [11.101841, 1.838689, 13.559174], [9.301709, 4.548963, 15.130625], [1.4034, 3.702212, 13.548089]]}}, "notes_on_the_results": {"warnings": ["One barrier is too near zero for this method to settle the type of alignment."]}, "run_times": ["r²SCAN+rVV10 relaxation of a free sheet in VASP, on 10×10 k-points (3 atoms): 472 s on 16 vCPUs (Intel Xeon).", "r²SCAN and HSE06 bands of a free sheet in VASP, on 18×18 k-points (3 atoms): 262 s on 16 vCPUs (Intel Xeon).", "r²SCAN bands of a free sheet with spin–orbit coupling in VASP, on 36×36 k-points (3 atoms): 470 s on 16 vCPUs (Intel Xeon).", "r²SCAN+rVV10 relaxation of a free sheet in VASP, on 6×6 k-points (6 atoms): 1,271 s on 16 vCPUs (Intel Xeon).", "r²SCAN and HSE06 bands of a free sheet in VASP, on 8×8 k-points (6 atoms): 266 s on 16 vCPUs (AMD EPYC).", "r²SCAN bands of a free sheet with spin–orbit coupling in VASP, on 16×16 k-points (6 atoms): 505 s on 16 vCPUs (AMD EPYC).", "r²SCAN+rVV10 search for the stack's spacing in VASP, on 2×2 k-points (96 atoms): 1,911 s on 60 vCPUs (AMD EPYC).", "r²SCAN+rVV10 relaxation of the stack in VASP, on 2×2 k-points (96 atoms): 2,115 s on 60 vCPUs (AMD EPYC).", "r²SCAN+rVV10 energy and dipole of the stack in VASP, on 2×2 k-points (96 atoms): 921 s on 60 vCPUs (AMD EPYC).", "r²SCAN+rVV10 energy and dipole of the stack's lower sheet in VASP, on 2×2 k-points (60 atoms): 955 s on 60 vCPUs (AMD EPYC).", "r²SCAN+rVV10 energy and dipole of the stack's upper sheet in VASP, on 2×2 k-points (36 atoms): 415 s on 60 vCPUs (AMD EPYC)."]}